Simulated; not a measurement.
{"formula": "Zr2ZnAs", "space_group": "P2_1/m", "property": "orbital make-up of the electronic states", "method": {"name": "r²SCAN, with Löwdin's projections of the states", "program": "our DFT code", "known_error": "In our tests on 61 crystals, our DFT code and VASP agreed within 0.05 eV on a centre and 1 point on a share nine times in ten, but another choice of orbitals often changes a share by 10 to 60% of itself, and typically moves a centre by 0.1 eV, or by 0.3 for an early metal's d and 0.7 for a metal's p."}, "notes": ["Our DFT code projects the states on free atoms' orbitals, made orthogonal by Löwdin's method, and our own script averages over energy, so counts and shares are approximate.", "A shell's centre is the mean energy of the middle 80% of its filled states, over all its element's atoms, and its marks are the means around their 10% and 90% points. Its count includes its share of the bonds, so a formally empty shell has one too.", "In our tests against measurement (in arXiv:1505.05245 and arXiv:2007.11150), r²SCAN put the d states of Zn and Cd 1.6 to 3.2 eV too high.", "Energies are from the Fermi level, and states are counted down to −17 eV. A shell may have gaps between its marks, so its centre is a mean and needn't be a level. Weight in a distant band can pull a mark far out, and the centre too.", "Densities of states are of both spins, and are converged to about 5%, except beside narrow peaks and in dips. Those at the Fermi level are averaged over about 0.1 eV, so beside a steep edge they take in its tail.", "The rest of the states lies in shells that aren't named, such as most elements' outer s, or in no orbital, as between the atoms. Most metals' empty p shells aren't projected on, so their neighbours' counts and shares take in part of that weight."], "structure": {"cell": {"a": 5.405, "b": 3.806, "c": 7.711, "beta": 110.53}, "sites": [["Zr", "2e", 0.2093, 0.25, 0.4321], ["Zr", "2e", 0.2172, 0.25, 0.9246], ["Zn", "2e", 0.6788, 0.25, 0.7939], ["As", "2e", 0.6572, 0.25, 0.2917]], "relaxed_in": "r²SCAN", "starting_structure": "a calculated one from the Alexandria database"}, "values": {"filled_shells": {"Zr 4d": {"electrons_per_atom": 3.4, "centre_eV": -1.94, "lower_mark_eV": -6.0, "upper_mark_eV": -0.4}, "Zn 3d": {"electrons_per_atom": 9.9, "centre_eV": -7.58, "lower_mark_eV": -7.7, "upper_mark_eV": -7.4}, "As 4s": {"electrons_per_atom": 1.5, "centre_eV": -12.22, "lower_mark_eV": -12.7, "upper_mark_eV": -8.6}, "As 4p": {"electrons_per_atom": 3.9, "centre_eV": -4.18, "lower_mark_eV": -6.6, "upper_mark_eV": -2.3}}, "states_at_the_fermi_level_per_eV_per_atom": 0.44, "mean_states_per_eV_per_atom_in_ranges_from_the_fermi_level": {"−1.5 to 0 eV": 0.75, "−0.3 to 0 eV": 0.49, "0 to 0.3 eV": 0.4, "0 to 1.5 eV": 0.41}, "shares_at_the_fermi_level_percent": {"Zr 4d": 88, "As 4p": 3, "Zn 3d": 1, "the rest": 8}, "states_at_the_fermi_level_per_eV_per_atom_of_its_element": {"Zr 4d": 0.77, "Zn 3d": 0.022, "As 4s": 0.006, "As 4p": 0.047}}, "ground_state": {"method": "r²SCAN", "program": "our DFT code", "energy_above_hull_meV_per_atom": 39, "magnetic_order": "none"}, "notes_on_the_results": {"notes": ["Within 1.5 eV of the Fermi level the density of states, per eV and atom and averaged over about 0.1 eV, is highest (1.16) at −1.20 eV. It stays above half of that from −1.58 to −0.48 eV, which reaches beyond those 1.5 eV. Within 1.5 eV of the Fermi level it is lowest (0.28) at +0.65 eV."]}, "run_times": {"this_property": ["Our DFT code, r²SCAN single point with density of states (8 atoms, 315 k-points, 1,989-point k-mesh for the density of states): 28 s on 16 vCPUs (AMD EPYC)."]}}